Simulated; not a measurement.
{"series": "The ions of WX3, in the gas", "what_changes": "the ligand X", "about": "These values are gathered from the members' own records, and the series may have further members that aren't given here. A pair of members is compared in the methods that have both. The methods disagree on it if two put it in opposite orders, each by more than any stated margin, and it's otherwise too close to tell if one is within that margin. Signs are counted likewise. A percentage is null where the mean size is within the margin. Agreement between methods doesn't show that they're right.", "quantities": [{"quantity": "the vertical ionisation energy, in eV", "methods_and_checks": ["Single points in PySCF, in a triple-zeta basis with diffuse functions (quadruple zeta for CCSD(T)), on ωB97X-D3(BJ) structures, with a shared spin–orbit shift and, unless the value is vertical, zero-point energy. A member may never have been made. The check that follows covers only the members that are marked as within it. On 24 measured vertical ionisation energies of transition metals' compounds (d⁰ and d¹⁰ halides and oxides, metallocenes and two carbonyls), ωB97M-V is off by a mean of 0.22 eV (2.3%), which passes the limit of 5% that was set beforehand, as do its trends."], "members": [{"member": "WH3 (X = H)", "ωB97M-V": 8.61, "PBE0-D3(BJ)": 8.68, "r²SCAN-D4": 8.73, "B2GP-PLYP-D3(BJ)": 8.58, "CCSD(T)": 8.67}, {"member": "WMe3 (X = Me)", "ωB97M-V": 7.16, "PBE0-D3(BJ)": 7.15, "r²SCAN-D4": 7.1, "B2GP-PLYP-D3(BJ)": 7.11, "CCSD(T)": 7.22}, {"member": "WF3 (X = F)", "note": "The doublet of WF3 lies too close to its quartet to be sure of its spin.", "ωB97M-V": 9.07, "PBE0-D3(BJ)": 9.12, "r²SCAN-D4": 8.92, "B2GP-PLYP-D3(BJ)": 9.0, "CCSD(T)": 9.04}, {"member": "WCl3 (X = Cl)", "ωB97M-V": 8.54, "PBE0-D3(BJ)": 8.47, "r²SCAN-D4": 8.28, "B2GP-PLYP-D3(BJ)": 8.34, "CCSD(T)": 8.43}, {"member": "WBr3 (X = Br)", "ωB97M-V": 8.28, "PBE0-D3(BJ)": 8.13, "r²SCAN-D4": 7.94, "B2GP-PLYP-D3(BJ)": 7.97, "CCSD(T)": 8.09}, {"member": "WI3 (X = I)", "ωB97M-V": 7.89, "PBE0-D3(BJ)": 7.65, "r²SCAN-D4": 7.46, "B2GP-PLYP-D3(BJ)": 7.41, "CCSD(T)": 7.55}, {"member": "W(NH2)3 (X = NH2, amido)", "ωB97M-V": 7.33, "PBE0-D3(BJ)": 7.37, "r²SCAN-D4": 7.28, "B2GP-PLYP-D3(BJ)": 7.28, "CCSD(T)": 7.4}, {"member": "W(OH)3 (X = OH, hydroxo)", "note": "The doublet of W(OH)3 lies too close to its quartet to be sure of its spin.", "ωB97M-V": 7.68, "PBE0-D3(BJ)": 7.7, "r²SCAN-D4": 7.55, "B2GP-PLYP-D3(BJ)": 7.59, "CCSD(T)": 7.67}, {"member": "W(OMe)3 (X = OMe, methoxo)", "ωB97M-V": 6.34, "PBE0-D3(BJ)": 6.09, "r²SCAN-D4": 6.02, "B2GP-PLYP-D3(BJ)": 6.17, "CCSD(T)": 6.27}], "agreement": {"margin": 0.05, "all methods": {"on_each_member's_sign": {"agree": 9, "disagree": 0}, "on_each_pair's_order": {"agree": 35, "disagree": 1}}, "PBE0-D3(BJ) against ωB97M-V": {"on_each_member's_sign": {"agree": 9, "disagree": 0}, "on_each_pair's_order": {"agree": 35, "disagree": 0, "too_close_to_tell": 1}, "mean_difference": -0.06, "mean_absolute_difference_as_percent_of_the_mean_size": 1.3, "mean_absolute_difference_in_changes_between_members_as_percent_of_their_mean_size": 14.3}, "r²SCAN-D4 against ωB97M-V": {"on_each_member's_sign": {"agree": 9, "disagree": 0}, "on_each_pair's_order": {"agree": 35, "disagree": 1}, "mean_absolute_difference_as_percent_of_the_mean_size": 2.6, "mean_absolute_difference_in_changes_between_members_as_percent_of_their_mean_size": 20.3}, "B2GP-PLYP-D3(BJ) against ωB97M-V": {"on_each_member's_sign": {"agree": 9, "disagree": 0}, "on_each_pair's_order": {"agree": 35, "disagree": 1}, "mean_difference": -0.161, "mean_absolute_difference_as_percent_of_the_mean_size": 2.0, "mean_absolute_difference_in_changes_between_members_as_percent_of_their_mean_size": 16.3}, "CCSD(T) against ωB97M-V": {"on_each_member's_sign": {"agree": 9, "disagree": 0}, "on_each_pair's_order": {"agree": 35, "disagree": 1}, "mean_difference": -0.0622, "mean_absolute_difference_as_percent_of_the_mean_size": 1.3, "mean_absolute_difference_in_changes_between_members_as_percent_of_their_mean_size": 15.3}}}, {"quantity": "the adiabatic ionisation energy, in eV", "methods_and_checks": ["Single points in PySCF, in a triple-zeta basis with diffuse functions (quadruple zeta for CCSD(T)), on ωB97X-D3(BJ) structures, with a shared spin–orbit shift and, unless the value is vertical, zero-point energy. A member may never have been made. Each ion has the lowest form that any start reached. Other isomers weren't searched for, and may lie lower. The check that follows covers only the members that are marked as within it. On 23 measured adiabatic ionisation energies of transition metals' compounds (small oxides, carbonyls, Cp compounds and three monofluorides), ωB97M-V is off by a mean of 0.22 eV (2.9%), which passes the limit of 5% that was set beforehand, as do its trends."], "members": [{"member": "WH3 (X = H)", "note": "WH3⁺ has 1 new H–H contact at a bonding distance (0.81 Å). So this value isn't comparable with an intact ion's. The triplet of WH3⁺ lies too close to its quintet to be sure of its spin.", "ωB97M-V": 8.62, "PBE0-D3(BJ)": 8.57, "r²SCAN-D4": 8.69, "B2GP-PLYP-D3(BJ)": 8.55, "CCSD(T)": 8.5}, {"member": "WMe3 (X = Me)", "note": "The singlet of WMe3⁺ lies too close to its triplet to be sure of its spin.", "ωB97M-V": 6.92, "PBE0-D3(BJ)": 6.89, "r²SCAN-D4": 6.82, "B2GP-PLYP-D3(BJ)": 6.86, "CCSD(T)": 7.01}, {"member": "WF3 (X = F)", "note": "The methods disagree on the spin of WF3⁺: the triplet is lower in PBE0-D3(BJ) and B2GP-PLYP-D3(BJ), by up to 0.09 eV. The relaxed WF3⁺ is taken as the singlet in every method. The spin–orbit shift, which is only rough for a transition metal's ions, is 0.30 eV for this value. Its own record has more doubts.", "ωB97M-V": 8.37, "PBE0-D3(BJ)": 8.52, "r²SCAN-D4": 8.28, "B2GP-PLYP-D3(BJ)": 8.43, "CCSD(T)": 8.51}, {"member": "WCl3 (X = Cl)", "note": "The singlet of WCl3⁺ lies too close to its triplet to be sure of its spin.", "ωB97M-V": 8.31, "PBE0-D3(BJ)": 8.22, "r²SCAN-D4": 8.07, "B2GP-PLYP-D3(BJ)": 8.13, "CCSD(T)": 8.25}, {"member": "WBr3 (X = Br)", "note": "The singlet of WBr3⁺ lies too close to its triplet to be sure of its spin.", "ωB97M-V": 8.1, "PBE0-D3(BJ)": 7.95, "r²SCAN-D4": 7.79, "B2GP-PLYP-D3(BJ)": 7.82, "CCSD(T)": 7.98}, {"member": "WI3 (X = I)", "note": "The singlet of WI3⁺ lies too close to its triplet to be sure of its spin.", "ωB97M-V": 7.84, "PBE0-D3(BJ)": 7.62, "r²SCAN-D4": 7.47, "B2GP-PLYP-D3(BJ)": 7.4, "CCSD(T)": 7.58}, {"member": "W(NH2)3 (X = NH2, amido)", "note": "The singlet of W(NH2)3⁺ lies too close to its triplet to be sure of its spin.", "ωB97M-V": 6.24, "PBE0-D3(BJ)": 6.2, "r²SCAN-D4": 6.06, "B2GP-PLYP-D3(BJ)": 6.15, "CCSD(T)": 6.28}, {"member": "W(OH)3 (X = OH, hydroxo)", "note": "The doublet of W(OH)3 lies too close to its quartet to be sure of its spin.", "ωB97M-V": 6.21, "PBE0-D3(BJ)": 6.46, "r²SCAN-D4": 6.38, "B2GP-PLYP-D3(BJ)": 6.19, "CCSD(T)": 6.3}, {"member": "W(OMe)3 (X = OMe, methoxo)", "ωB97M-V": 5.41, "PBE0-D3(BJ)": 5.4, "r²SCAN-D4": 5.38, "B2GP-PLYP-D3(BJ)": 5.25, "CCSD(T)": 5.35}], "agreement": {"margin": 0.05, "all methods": {"on_each_member's_sign": {"agree": 9, "disagree": 0}, "on_each_pair's_order": {"agree": 34, "disagree": 0, "too_close_to_tell": 2}}, "PBE0-D3(BJ) against ωB97M-V": {"on_each_member's_sign": {"agree": 9, "disagree": 0}, "on_each_pair's_order": {"agree": 34, "disagree": 0, "too_close_to_tell": 2}, "mean_difference": -0.0211, "mean_absolute_difference_as_percent_of_the_mean_size": 1.5, "mean_absolute_difference_in_changes_between_members_as_percent_of_their_mean_size": 12.0}, "r²SCAN-D4 against ωB97M-V": {"on_each_member's_sign": {"agree": 9, "disagree": 0}, "on_each_pair's_order": {"agree": 35, "disagree": 0, "too_close_to_tell": 1}, "mean_difference": -0.12, "mean_absolute_difference_as_percent_of_the_mean_size": 2.4, "mean_absolute_difference_in_changes_between_members_as_percent_of_their_mean_size": 15.5}, "B2GP-PLYP-D3(BJ) against ωB97M-V": {"on_each_member's_sign": {"agree": 9, "disagree": 0}, "on_each_pair's_order": {"agree": 35, "disagree": 0, "too_close_to_tell": 1}, "mean_difference": -0.138, "mean_absolute_difference_as_percent_of_the_mean_size": 2.1, "mean_absolute_difference_in_changes_between_members_as_percent_of_their_mean_size": 12.6}, "CCSD(T) against ωB97M-V": {"on_each_member's_sign": {"agree": 9, "disagree": 0}, "on_each_pair's_order": {"agree": 34, "disagree": 0, "too_close_to_tell": 2}, "mean_difference": -0.0289, "mean_absolute_difference_as_percent_of_the_mean_size": 1.5, "mean_absolute_difference_in_changes_between_members_as_percent_of_their_mean_size": 11.2}}}, {"quantity": "the adiabatic electron affinity, in eV", "methods_and_checks": ["Single points in PySCF, in a triple-zeta basis with diffuse functions (quadruple zeta for CCSD(T)), on ωB97X-D3(BJ) structures, with a shared spin–orbit shift and, unless the value is vertical, zero-point energy. A member may never have been made. Each ion has the lowest form that any start reached. Other isomers weren't searched for, and may lie lower. The check that follows covers only the members that are marked as within it. On 36 measured adiabatic electron affinities of transition metals' compounds (mostly oxides and carbonyls, with only two halides), ωB97M-V is off by a mean of 0.20 eV (9.8%), which passes the limit of 12% that was set beforehand, as do its trends."], "members": [{"member": "WH3 (X = H)", "ωB97M-V": 0.87, "PBE0-D3(BJ)": 0.89, "r²SCAN-D4": 0.84, "B2GP-PLYP-D3(BJ)": 0.8, "CCSD(T)": 0.94}, {"member": "WMe3 (X = Me)", "note": "In ωB97M-V, WMe3⁻ is a mixture of spins (⟨S²⟩ is 2.25, against 2.00 for a pure triplet), and no energy is corrected for that.", "ωB97M-V": 0.24, "PBE0-D3(BJ)": 0.2, "r²SCAN-D4": 0.24, "B2GP-PLYP-D3(BJ)": 0.16, "CCSD(T)": 0.43}, {"member": "WF3 (X = F)", "note": "The doublet of WF3 lies too close to its quartet to be sure of its spin.", "ωB97M-V": 1.26, "PBE0-D3(BJ)": 1.09, "r²SCAN-D4": 1.11, "B2GP-PLYP-D3(BJ)": 1.25, "CCSD(T)": 1.31}, {"member": "WCl3 (X = Cl)", "ωB97M-V": 1.84, "PBE0-D3(BJ)": 1.79, "r²SCAN-D4": 1.73, "B2GP-PLYP-D3(BJ)": 1.74, "CCSD(T)": 1.85}, {"member": "WBr3 (X = Br)", "ωB97M-V": 2.11, "PBE0-D3(BJ)": 2.02, "r²SCAN-D4": 1.95, "B2GP-PLYP-D3(BJ)": 1.95, "CCSD(T)": 2.1}, {"member": "WI3 (X = I)", "ωB97M-V": 2.49, "PBE0-D3(BJ)": 2.33, "r²SCAN-D4": 2.26, "B2GP-PLYP-D3(BJ)": 2.21, "CCSD(T)": 2.37}, {"member": "W(NH2)3 (X = NH2, amido)", "note": "In the reference determinant of CCSD(T), W(NH2)3⁻ is a mixture of spins (⟨S²⟩ is 2.36, against 2.00 for a pure triplet), which makes CCSD(T) and B2GP-PLYP-D3(BJ) less sure.", "ωB97M-V": 0.32, "PBE0-D3(BJ)": 0.25, "r²SCAN-D4": 0.31, "B2GP-PLYP-D3(BJ)": 0.24, "CCSD(T)": 0.49}, {"member": "W(OH)3 (X = OH, hydroxo)", "note": "The doublet of W(OH)3 lies too close to its quartet to be sure of its spin. In the reference determinant of B2GP-PLYP-D3(BJ), W(OH)3⁻ is a mixture of spins (⟨S²⟩ is 2.36, against 2.00 for a pure triplet), which makes B2GP-PLYP-D3(BJ) less sure.", "ωB97M-V": 0.84, "PBE0-D3(BJ)": 0.75, "r²SCAN-D4": 0.79, "B2GP-PLYP-D3(BJ)": 0.82, "CCSD(T)": 0.98}, {"member": "W(OMe)3 (X = OMe, methoxo)", "note": "In the reference determinant of B2GP-PLYP-D3(BJ), W(OMe)3⁻ is a mixture of spins (⟨S²⟩ is 2.17, against 2.00 for a pure triplet), which makes B2GP-PLYP-D3(BJ) less sure."}]}, {"quantity": "the peak of the total cross section for ionisation by electrons, in Å²", "methods_and_checks": ["The binary-encounter-Bethe (BEB) model, on PySCF's Hartree–Fock orbitals with its threshold moved to DFT's ionisation energy, or on G₀W₀'s levels from ωB97X-D3(BJ). Both have core potentials beyond Ne. On 1 measured peak cross section of a transition metal's compound, BEB on Hartree–Fock's levels is off by 0.30 Å² (2.0%), but that is too few to judge."], "members": [{"member": "WH3 (X = H)", "BEB on Hartree–Fock's levels": 7.04, "BEB on G₀W₀'s levels": 7.99}, {"member": "WMe3 (X = Me)", "BEB on Hartree–Fock's levels": 15.5, "BEB on G₀W₀'s levels": 17.4}, {"member": "WF3 (X = F)", "note": "The doublet of WF3 lies too close to its quartet to be sure of its spin.", "BEB on Hartree–Fock's levels": 7.23, "BEB on G₀W₀'s levels": 8.54}, {"member": "WCl3 (X = Cl)", "BEB on Hartree–Fock's levels": 13.7, "BEB on G₀W₀'s levels": 15.6}, {"member": "WBr3 (X = Br)", "BEB on Hartree–Fock's levels": 16.2, "BEB on G₀W₀'s levels": 18.4}, {"member": "WI3 (X = I)", "BEB on Hartree–Fock's levels": 20.0, "BEB on G₀W₀'s levels": 22.5}, {"member": "W(NH2)3 (X = NH2, amido)", "BEB on Hartree–Fock's levels": 13.9, "BEB on G₀W₀'s levels": 15.9}, {"member": "W(OH)3 (X = OH, hydroxo)", "note": "The doublet of W(OH)3 lies too close to its quartet to be sure of its spin.", "BEB on Hartree–Fock's levels": 10.5, "BEB on G₀W₀'s levels": 12.2}, {"member": "W(OMe)3 (X = OMe, methoxo)", "BEB on Hartree–Fock's levels": 18.2, "BEB on G₀W₀'s levels": 21.8}], "agreement": {"BEB on G₀W₀'s levels against BEB on Hartree–Fock's levels": {"on_each_member's_sign": {"agree": 9, "disagree": 0}, "on_each_pair's_order": {"agree": 36, "disagree": 0}, "mean_difference": 2.01, "mean_absolute_difference_as_percent_of_the_mean_size": 14.8, "mean_absolute_difference_in_changes_between_members_as_percent_of_their_mean_size": 15.6}}}, {"quantity": "the mean static electronic polarisability, in Å³", "methods_and_checks": ["ωB97M-V without its VV10 term, in PySCF, with all electrons in x2c-TZVPPall and diffuse functions. The polarisability is the electronic part alone, from the dipole in small static fields. The check that follows covers only the members that are marked as within it. On 16 measured polarisabilities (of hydrides, halides, three metallocenes and OsO4), ωB97M-V is off by a mean of 0.31 Å³ (3.6%), which passes the limit of 6% that was set beforehand, as do its trends."], "members": [{"member": "WH3 (X = H)", "ωB97M-V": 7.65}, {"member": "WMe3 (X = Me)", "ωB97M-V": 13.4}, {"member": "WF3 (X = F)", "note": "The doublet of WF3 lies too close to its quartet to be sure of its spin.", "ωB97M-V": 5.88}, {"member": "WCl3 (X = Cl)", "ωB97M-V": 12.3}, {"member": "WBr3 (X = Br)", "ωB97M-V": 15.9}, {"member": "WI3 (X = I)", "ωB97M-V": 22.4}, {"member": "W(NH2)3 (X = NH2, amido)", "ωB97M-V": 11.2}, {"member": "W(OH)3 (X = OH, hydroxo)", "note": "The doublet of W(OH)3 lies too close to its quartet to be sure of its spin.", "ωB97M-V": 8.37}, {"member": "W(OMe)3 (X = OMe, methoxo)", "ωB97M-V": 16.2}]}]}